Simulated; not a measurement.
{"formula": "Be2Si2AsP3", "space_group": "C2", "property": "point defect", "of": {"defect": "C on P's site", "site": ["P", "2b", 0, 0.2283, 0.5]}, "method": {"name": "r²SCAN supercell at one k-point, searched from several starting structures in PBEsol, corrected for its size, and set against HSE06's band edges", "program": "VASP 6.6.1, with our DFT code for the band edges and the permittivity, and pydefect 0.10.1 for the correction", "known_error": "Twenty-four acceptors' levels were 0.26 eV from measured ones on average, and mostly too deep; formation energies were 0.5 eV off for Schottky and Frenkel pairs, nearly all in halides, and a like calculation of neutral oxygen vacancies was 0.8 eV off."}, "notes": ["Charges from +1 to −1 were calculated, in a supercell of 48 atoms whose images lie 9.7 Å apart. There, at one mean-value k-point, away from Γ, VASP relaxed eleven defect structures with PBEsol, and then, with r²SCAN, the best at each charge that the defect held. A relaxation stops, often at its first step in the second functional, once it is predicted to gain under 4 meV more in the first or 8 meV in the second, and that gain is counted. One that runs out of steps may have up to 50 meV left. The size correction (after Kumagai and Oba) uses a static permittivity of 9.9 to 10.3 by axis. Of two sites it is on the one that is lowest at a charge of −1, by 0.14 eV in PBEsol. Its other charges were started only there, and on another site its levels may differ.", "Only the nearest neighbours are listed, so longer bonds may be left out.", "The remaining notes are on the crystal's structure and ground state.", "The gap in r²SCAN is typically 20 to 30% too narrow, by our tests."], "caution": "Some of these results are doubtful; see the notes after them.", "structure": {"cell": {"a": 11.519, "b": 5.168, "c": 5.174, "beta": 116.53}, "sites": [["Be", "4c", 0.128, 0, 0.8702], ["Si", "4c", 0.1268, 0.4867, 0.3824], ["As", "2a", 0, 0.761, 0], ["P", "2b", 0, 0.2283, 0.5], ["P", "4c", 0.25, 0.2424, 0.2379]], "relaxed_in": "r²SCAN", "starting_structure": "a calculated one from the Open Quantum Materials Database"}, "values": {"host_band_gap_eV": 1.68, "stable_charges": [0, -1], "transition_levels": [{"charges": "0/-1", "above_valence_band_eV": 0.06, "below_conduction_band_eV": 1.62, "kind": "shallow acceptor"}], "formation_energy_with_fermi_level_at_valence_band_top_eV": {"0": 2.33, "-1": 2.39}, "formation_energy_with_fermi_level_in_mid_gap_eV": 1.55, "growth_for_these_energies": {"favours_the_defect": "most", "chemical_potentials_from_elements_at_0_K_eV": {"C": -0.13, "P": -0.49}, "in_equilibrium_with": ["solid BeSiAs₂ from the Materials Project", "solid BeSiP₂ from the Materials Project", "solid BeAs₂ (structure by analogy)", "solid Be₂C from the Materials Project", "solid SiC from the Materials Project"]}}, "ground_state": {"method": "r²SCAN", "program": "our DFT code", "energy_above_hull_meV_per_atom": 4, "magnetic_order": "none"}, "notes_on_the_results": {"notes": ["Aligned by the mean electrostatic potential, HSE06's valence-band top lies 0.31 eV below r²SCAN's, and its conduction-band bottom 0.08 eV above r²SCAN's, whose gap is 1.29 eV with the supercell's settings. Unless it is said below, a deep level stays put while those edges move, so its depth changes by that edge's shift.", "The level (0/−1) is shallow: no deeper state of its hole was found by a search that began in PBEsol, and a hydrogen-like model with a calculated band mass of 0.45 free-electron masses binds it by roughly 0.061 eV.", "At a charge of −1, it has 2 Be at 1.86 Å and 2 Si at 1.86 Å, where P had 2 Be at 2.17 Å and 2 Si at 2.25 Å.", "These energies put the crystal 4 meV per atom above its competing phases of other formulas, which is within the functional's error, so it is taken as level with them, which narrows the chemical potentials' range or fixes them.", "With the Fermi level at the valence-band top, the formation energy is 4.25 eV at a charge of +1. By these runs that charge is never stable, and in a larger cell the defect may not keep it."]}, "run_times": {"this_property": ["Our DFT code, r²SCAN single point (8 atoms, 75 k-points): 9 s on 4 vCPUs (AMD EPYC).", "Our DFT code, HSE06 single point with band energies (8 atoms, 128 k-points, bands at 1 k-point): 62 s on 16 vCPUs (AMD EPYC).", "Our DFT code, r²SCAN single point with band energies (8 atoms, 128 k-points, bands at 4 k-points): 11 s on 4 vCPUs (AMD EPYC).", "Our DFT code, r²SCAN DFPT Γ-point phonons, permittivity and Born charges with their ground state (8 atoms, 144 k-points, 9×9×9 k-mesh for the density and further k-points of its own for the field's response): 47 s on 16 vCPUs (AMD EPYC).", "pydefect, finite-size charge corrections, 10 runs: 2 to 3 s each on 4 vCPUs (AMD EPYC), summing to 21 s.", "Its runs, timed or not, include those on the perfect crystal, and any on an element, but not those behind its hull of competing phases."]}}